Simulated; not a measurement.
{"material": "amorphous Si oxynitride with 55% N", "nominal_atomic_percent": {"N": 33.59, "O": 27.48, "Si": 38.93}, "how_its_cells_were_made": "The learned potential PET-MAD-S 1.6 cooled 6 melts of about 101 atoms (starting temperature 3900 to 4200 K) at 85 to 92 K/ps, with its pressure corrected to DFT's, to 45% of their starting temperature, and then to 300 K in a few ps. VASP, in r²SCAN+rVV10 without spin, then relaxed each glass's atoms and volume at 0 K. Springs kept the hot anions from pairing. So fast a quench leaves more disorder than a real glass has, and the composition may really crystallise or unmix.", "cell": "Number 1 of 6. One cell's values scatter about the glass's.", "atoms_in_the_cell": {"N": 34, "O": 27, "Si": 39}, "structure": {"method": "A learned potential's quench, last relaxed in r²SCAN+rVV10 by our DFT code.", "cubic_cell_side_angstrom": 10.554, "positions_angstrom": {"N": [[5.15, 5.92, 10.14], [6.16, 1.38, 2.24], [2.24, 10.15, 0.31], [7.23, 0.66, 4.55], [10.19, 3.19, 4.0], [3.19, 4.66, 0.51], [6.88, 6.49, 3.25], [1.95, 7.55, 6.96], [6.02, 8.83, 5.42], [3.29, 8.09, 4.5], [2.25, 10.41, 3.25], [5.91, 0.35, 8.87], [7.37, 3.67, 3.92], [4.67, 6.62, 6.51], [0.29, 0.99, 1.88], [1.34, 8.53, 2.11], [0.53, 3.44, 0.89], [9.29, 1.45, 9.91], [8.98, 4.95, 2.08], [8.47, 0.48, 7.01], [7.63, 5.31, 8.96], [7.67, 7.25, 0.37], [5.56, 4.15, 1.98], [8.46, 8.65, 4.73], [5.18, 2.82, 10.5], [3.16, 0.57, 8.27], [3.38, 2.22, 1.96], [9.35, 7.51, 2.56], [6.4, 7.84, 8.43], [10.32, 6.72, 8.51], [0.68, 0.43, 8.45], [6.91, 2.53, 8.2], [0.59, 8.2, 4.6], [8.79, 9.29, 8.97]], "O": [[6.37, 9.16, 2.92], [7.47, 9.99, 0.74], [8.66, 1.77, 2.55], [2.16, 2.18, 10.09], [1.61, 4.85, 7.95], [6.38, 4.56, 6.62], [4.31, 8.99, 7.09], [8.95, 4.3, 7.2], [9.39, 5.83, 4.61], [4.75, 10.02, 1.2], [9.96, 8.84, 0.49], [3.56, 7.58, 1.01], [0.43, 6.27, 0.81], [1.73, 2.36, 6.81], [1.23, 4.9, 2.88], [9.91, 0.47, 4.56], [4.92, 4.83, 4.5], [3.82, 4.0, 6.77], [2.42, 6.79, 9.42], [10.19, 9.03, 6.88], [1.64, 4.61, 5.43], [1.75, 10.22, 6.05], [4.44, 0.8, 4.29], [5.61, 0.73, 6.49], [4.14, 8.95, 9.52], [2.16, 2.46, 4.15], [8.47, 7.03, 7.04]], "Si": [[4.92, 5.01, 6.11], [6.9, 0.94, 7.46], [6.64, 6.64, 9.56], [1.43, 6.47, 8.2], [1.23, 3.81, 4.1], [6.24, 10.25, 1.75], [1.81, 0.79, 7.2], [7.39, 4.09, 7.77], [2.01, 8.7, 3.68], [8.59, 10.36, 5.3], [0.06, 7.73, 1.46], [9.51, 0.34, 8.63], [10.06, 1.56, 3.36], [8.95, 4.43, 3.77], [8.38, 8.84, 0.02], [7.29, 1.97, 3.42], [8.12, 6.51, 1.93], [9.65, 7.49, 4.23], [5.05, 2.48, 1.68], [1.02, 8.74, 6.13], [4.44, 10.03, 8.38], [4.93, 4.49, 0.43], [2.02, 0.65, 9.56], [2.2, 3.91, 6.78], [6.15, 4.87, 3.43], [10.19, 1.97, 0.59], [2.31, 3.19, 0.81], [3.46, 6.31, 10.53], [6.9, 8.15, 4.09], [1.39, 10.22, 1.8], [5.69, 10.55, 5.03], [9.36, 8.11, 7.91], [5.91, 1.94, 9.37], [3.41, 7.66, 6.06], [9.0, 5.76, 7.96], [0.1, 4.91, 1.64], [3.62, 9.12, 0.46], [3.09, 1.29, 3.46], [5.71, 7.95, 6.97]]}}, "density": {"method": "The volume that VASP's r²SCAN+rVV10 gave after the learned potential's quench.", "known_error": "It was 4% from the measured density (root mean square) in 45 oxide glasses and dense films.", "g_per_cm3": 2.83}, "thermal_conductivity": {"method": "Calculated by the harmonic theory of Allen and Feldman, in r²SCAN+rVV10 without spin, by our plane-wave PAW DFT code. That relaxed the cell's atoms again at its volume, to 0.003 eV/Å, and found its force constants by perturbation theory, at 500 eV and Γ. They were interpolated to 4×4×4 wavevectors, with the long-ranged forces of the Born charges. A mode's diffusivity sums its couplings to the others by the heat flux, and we gave that sum's delta function a Gaussian's standard deviation of 1.7 meV, which is four spacings of the lower half of the modes. The modes have Bose–Einstein statistics, and the structure is frozen at every temperature. Anharmonicity, the long free paths of sound waves, any electrons' heat and a film's interfaces are left out.", "known_error": "It usually reads low, and it failed its check on films. For about 55 bulk oxide glasses at room temperature, it gave a median 0.8 of the measured value, and 0.65 to 1.1 for eight in ten. About a quarter of those were measured as diffusivities, which we multiplied by our own heat capacities. For 19 oxide and nitride films the median was 0.8 too, but that range was 0.5 to 1.6, and it predicted the changes between one laboratory's films no better than assuming none. In–Zn and In–Ga–Zn oxides read 0.45 to 0.75, and no oxide of Hf or Zr could be checked. Other temperatures are nearly unchecked, and the cold values can be much lower still, as Si₃N₄'s was at 100 K.", "cautions": ["Some of these results are doubtful; see the notes after them."], "at_300_k_w_per_m_k": 1.21, "along_x_y_and_z_at_300_k_w_per_m_k": [1.22, 1.35, 1.05], "by_temperature_w_per_m_k": {"100 K": 0.48, "150 K": 0.746, "200 K": 0.946, "250 K": 1.1, "300 K": 1.21, "400 K": 1.36, "500 K": 1.46, "600 K": 1.52}, "notes_on_the_results": {"cautions": ["In this cell, halving or doubling the Gaussian changes the value at 100 K by 11%."]}}, "dielectric_response": {"method": "Perturbation theory in r²SCAN+rVV10 by our DFT code, on a shifted 2×2×2 mesh, with the ions' part from the harmonic modes at Γ. One soft mode can dominate that part in a cell.", "known_error": "These weren't themselves checked against measurements. In 356 oxide cells both constants were a median 2% above those of a method in VASP, whose static constant erred by about 25% against measured oxides. That one was 1.6 to 1.8 times too high for five of nine films with much La or Zr, and only 0.4 to 0.6 of the four highest measured constants, those of Nb₂O₅, SrTa₂O₆, LaLuO₃ and a bismuth borate.", "electronic_dielectric_constant": 3.33, "static_dielectric_constant": 7.02, "mean_born_charges_e": {"N": -2.25, "O": -1.89, "Si": 3.27}}, "run_times": ["r²SCAN+rVV10 relaxation, perturbation theory with a field and Allen–Feldman sums in our DFT code (100 atoms): 488 s on 16 vCPUs (Intel Xeon)."]}